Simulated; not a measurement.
{"material": "amorphous SiO₂/largely crystalline HfO₂ with an oxide layer of 75% Nb and 25% B", "family": "dipole layers between amorphous silica and largely crystalline hafnia", "design": {"dopant": "Nb", "codopant": "B", "share": 25}, "added_cations_1e14_per_cm2": {"B": 1.81, "Nb": 5.44}, "method": "Learned potentials made this structure. NEP89 quenched the two films, and PET-MAD relaxed them, and then, with every mass set to 25 u, melted the middle of the stack at 5000 K, held it at 3200 K for 4.5 ps, cooled it to 1400 K in 9 ps and then to 100 K, and relaxed it. r²SCAN at 500 eV (PAW, Γ point, dipole correction) then relaxed it for up to 12 steps, towards 0.12 eV/Å. Atoms tagged 0 stayed where the potentials put them, and those tagged 2 moved as one body. The undoped stacks' and crystalline oxides' values were calculated beforehand in the DFT code, with the same PAW files. A threshold shift is the vacuum step of a blank, which is the same stack with a layer of HfO₂, less this stack's.", "check_against_measurements": "This method missed its check: for six elements, differences between mean shifts were 0.32 V off, where 0.25 was allowed and predicting no change gives 0.44. That supports a large change's direction, and not its size. The other quantities are unchecked. No measured shift was compared for B. No measured shift was compared for Nb.", "limits": "There is no silicon channel, gate metal or fixed charge, and the layer was put at the interface by hand. The potentials have no explicit long-range electrostatics. PET-MAD's energies favour large dipoles more than r²SCAN's do, so it probably exaggerates differences between layers. The slab's free faces can set its gap. The melt's height is fixed by an assumed volume for each oxide, which the added thickness mostly repeats.", "note": "This is one small glass. Its step scatters from glass to glass by 0.6 to 1.2 V, depending on the layer, so only the mean of many is a prediction. A state's shares are as the DFT code divides it among the atoms, and another division would give other shares.", "zero_of_the_shifts": "The blank only adds HfO₂ to HfO₂, which should shift nothing, yet its vacuum step lies 0.26 ± 0.05 V from that of the stack with no layer, for an unknown cause. So the zero of these shifts is unsure by about that much, and those from the blank were mostly more negative than the measured ones. This layer's mean shift is negative from the blank and positive from the stack with no layer, so the calculation doesn't show which way it moves a threshold.", "threshold_shift_of_all_cells_V": {"mean": -0.247, "standard_error": 0.063, "cells": 122, "mean_from_the_stack_with_no_layer": 0.011}, "r2SCAN": {"vacuum_step_hafnia_less_silica_eV": -1.653, "slab_gap_eV": 3.602, "highest_filled_state_shares": {"Si": 0.0, "O": 0.95, "Hf": 0.04, "Nb": 0.0, "B": 0.0}, "lowest_empty_state_shares": {"Si": 0.0, "O": 0.32, "Hf": 0.07, "Nb": 0.6, "B": 0.0}, "threshold_shift_V": -0.188, "largest_force_left_eV_per_angstrom": 0.088, "dopants": {"B": {"effective_coordination_number": 2.98, "oxygen_bond_angstrom": 1.372, "share_of_its_oxygens_on_Si": 0.4, "share_of_its_oxygens_on_Hf": 0.4}, "Nb": {"effective_coordination_number": 5.27, "oxygen_bond_angstrom": 1.95, "share_of_its_oxygens_on_Si": 0.24, "share_of_its_oxygens_on_Hf": 0.69}}, "Si_O_Si_bridges": 42, "oxygens_on_one_Si": 12, "O_O_bonds": 0}, "structure_from_the_learned_potentials": {"cell_angstrom": [10.5, 10.5, 29.0], "elements": "Si O O O O Si Si O O O Si O Si O O Si Si O Si Si O O O O O O O Si O O Si O O O O O O O Si O Si Si O O Si O Si O O O O Si O O O O Si O O O Si O O Si O O Si O O Si Si Si O O O O Hf O O Hf Hf O O O O O Hf O O O O O Hf O O O Hf O O O O O O Hf O O Hf Hf Hf O O O O O Hf O O Hf Hf Hf O O Hf O O Hf O O O O Hf Hf O O Hf O Hf O Hf Hf O Hf Hf O O O O O O Nb O O B O O O O B O O O Nb O Nb O O O Nb Nb Nb", "tags": "11111010010010001101010101001101001111001001101010010010000111100101101111211121121112111212112221221111212212122111111222222121212211222212222211111111111111111111111111", "positions_angstrom": [[8.455, 2.728, 12.408], [7.146, 6.556, 12.98], [3.195, 8.945, 10.654], [2.15, 4.938, 18.442], [8.114, 4.107, 13.196], [1.683, 9.349, 5.724], [9.124, 6.969, 9.382], [3.358, 4.165, 8.32], [4.925, 0.256, 5.482], [8.484, 8.331, 9.962], [9.61, 0.079, 5.908], [5.833, 0.377, 7.948], [4.691, 2.211, 10.736], [0.012, 7.313, 8.6], [5.95, 8.423, 5.152], [5.747, 9.278, 8.218], [7.594, 1.921, 9.704], [4.201, 3.55, 11.527], [7.364, 8.308, 5.996], [5.808, 1.527, 13.303], [2.105, 6.207, 7.568], [0.96, 5.77, 12.545], [8.967, 1.576, 5.73], [9.934, 2.16, 12.746], [4.511, 8.769, 7.273], [5.495, 8.702, 9.666], [7.072, 8.589, 7.58], [4.584, 9.181, 5.679], [7.697, 0.334, 10.083], [1.403, 10.399, 12.085], [1.116, 0.447, 8.029], [0.601, 9.654, 16.593], [8.209, 4.13, 6.421], [3.106, 8.949, 5.001], [8.99, 5.956, 14.807], [0.928, 7.946, 11.041], [6.05, 2.43, 9.864], [4.991, 1.131, 11.938], [8.014, 2.541, 6.652], [8.266, 6.064, 8.321], [7.662, 5.43, 13.988], [0.682, 6.831, 7.196], [0.907, 7.991, 6.118], [9.272, 10.018, 12.007], [6.133, 7.768, 12.61], [1.533, 2.036, 8.014], [8.103, 9.539, 10.979], [8.243, 2.182, 8.224], [1.575, 5.388, 10.064], [2.145, 10.183, 7.036], [6.48, 2.259, 6.245], [1.65, 9.407, 10.826], [10.131, 0.107, 7.466], [10.202, 5.732, 6.54], [6.94, 8.999, 11.955], [7.892, 6.78, 5.827], [8.597, 5.654, 6.771], [3.987, 2.076, 7.054], [8.492, 9.428, 5.589], [9.617, 6.094, 10.668], [0.679, 6.336, 11.067], [3.8, 6.557, 9.446], [8.401, 2.831, 10.791], [5.31, 1.259, 6.686], [0.48, 10.253, 5.03], [3.534, 1.864, 9.654], [3.064, 2.584, 8.252], [1.189, 10.241, 9.494], [4.989, 7.186, 11.638], [2.675, 5.5, 8.887], [4.297, 7.813, 10.326], [2.06, 5.657, 13.726], [2.118, 10.309, 18.473], [3.794, 2.576, 20.157], [2.081, 9.236, 22.185], [3.815, 7.507, 19.442], [5.119, 9.282, 15.522], [4.352, 4.374, 16.497], [9.08, 9.236, 22.184], [2.23, 6.472, 19.857], [0.322, 3.606, 18.52], [3.831, 8.91, 23.998], [7.175, 2.404, 16.24], [10.071, 3.535, 16.369], [0.2, 10.477, 20.244], [2.077, 1.263, 21.984], [8.959, 1.698, 16.561], [0.278, 5.207, 20.313], [5.037, 2.387, 18.059], [5.58, 3.984, 22.184], [1.396, 1.185, 14.596], [9.081, 3.988, 22.187], [5.618, 6.68, 19.852], [0.209, 1.482, 17.679], [3.83, 1.217, 23.938], [0.329, 6.469, 23.948], [3.832, 10.349, 22.467], [8.846, 2.888, 18.691], [7.331, 6.468, 23.943], [2.082, 3.988, 22.182], [0.722, 7.716, 19.494], [7.286, 0.617, 20.307], [3.829, 0.057, 20.391], [5.37, 1.104, 19.727], [0.333, 3.658, 23.997], [6.591, 8.426, 19.887], [5.58, 7.763, 23.574], [0.329, 10.351, 22.468], [5.266, 2.662, 15.916], [7.329, 3.658, 23.999], [9.367, 0.676, 14.919], [0.33, 8.911, 23.997], [9.078, 1.264, 21.987], [8.679, 0.079, 18.11], [1.918, 0.823, 16.738], [5.33, 5.104, 18.501], [9.801, 5.46, 17.952], [9.128, 1.355, 19.861], [9.216, 6.4, 19.73], [9.08, 7.764, 23.574], [9.082, 6.515, 21.99], [3.832, 6.468, 23.946], [5.58, 2.512, 23.573], [5.578, 1.263, 21.987], [0.33, 1.218, 23.94], [2.131, 1.25, 19.896], [7.328, 8.909, 23.998], [3.839, 5.128, 20.388], [5.578, 6.511, 21.99], [4.495, 7.357, 16.263], [9.08, 2.512, 23.573], [2.079, 7.765, 23.578], [2.314, 2.498, 18.121], [7.457, 5.605, 20.302], [0.331, 5.103, 22.475], [5.581, 9.234, 22.182], [3.831, 5.101, 22.472], [7.331, 1.217, 23.944], [0.135, 9.346, 18.52], [7.331, 5.1, 22.472], [2.079, 6.515, 21.993], [2.08, 2.513, 23.57], [7.332, 10.351, 22.47], [3.83, 3.659, 23.998], [8.94, 8.145, 18.677], [3.044, 9.665, 15.755], [3.287, 1.972, 15.557], [7.372, 1.609, 12.892], [6.628, 6.997, 17.897], [1.548, 8.446, 15.287], [6.905, 8.982, 16.337], [0.731, 7.072, 16.362], [2.514, 1.955, 14.388], [5.688, 10.322, 18.173], [2.795, 2.562, 13.22], [1.278, 4.906, 14.946], [5.512, 0.592, 14.628], [3.574, 3.625, 12.746], [6.608, 5.28, 15.235], [5.361, 2.972, 13.911], [0.376, 9.008, 14.058], [5.538, 5.961, 16.678], [0.474, 2.496, 20.167], [10.285, 5.428, 16.014], [3.384, 4.873, 13.283], [2.466, 7.139, 14.229], [5.387, 8.337, 13.902], [10.39, 0.372, 13.28], [7.169, 9.104, 18.212], [3.819, 3.864, 18.734]]}, "structure_after_r2SCAN": {"cell_angstrom": [10.5, 10.5, 29.0], "elements": "Si O O O O Si Si O O O Si O Si O O Si Si O Si Si O O O O O O O Si O O Si O O O O O O O Si O Si Si O O Si O Si O O O O Si O O O O Si O O O Si O O Si O O Si O O Si Si Si O O O O Hf O O Hf Hf O O O O O Hf O O O O O Hf O O O Hf O O O O O O Hf O O Hf Hf Hf O O O O O Hf O O Hf Hf Hf O O Hf O O Hf O O O O Hf Hf O O Hf O Hf O Hf Hf O Hf Hf O O O O O O Nb O O B O O O O B O O O Nb O Nb O O O Nb Nb Nb", "tags": "11111010010010001101010101001101001111001001101010010010000111100101101111211121121112111212112221221111212212122111111222222121212211222212222211111111111111111111111111", "positions_angstrom": [[8.524, 2.664, 12.366], [7.271, 6.568, 12.94], [3.234, 8.914, 10.654], [2.317, 4.755, 18.33], [8.143, 4.064, 13.089], [1.683, 9.349, 5.724], [9.132, 6.947, 9.387], [3.358, 4.165, 8.32], [4.925, 0.256, 5.482], [8.475, 8.291, 9.976], [9.61, 0.079, 5.908], [5.833, 0.377, 7.948], [4.733, 2.128, 10.7], [0.012, 7.313, 8.6], [5.95, 8.423, 5.152], [5.747, 9.278, 8.218], [7.629, 1.88, 9.693], [4.261, 3.471, 11.479], [7.364, 8.308, 5.996], [5.89, 1.412, 13.246], [2.105, 6.207, 7.568], [1.008, 5.744, 12.533], [8.967, 1.576, 5.73], [9.998, 2.116, 12.75], [4.511, 8.769, 7.273], [5.52, 8.687, 9.662], [7.072, 8.589, 7.58], [4.584, 9.181, 5.679], [7.721, 0.292, 10.058], [1.476, 10.382, 12.053], [1.116, 0.447, 8.029], [0.704, 9.535, 16.505], [8.209, 4.13, 6.421], [3.106, 8.949, 5.001], [9.106, 5.814, 14.747], [0.958, 7.924, 11.028], [6.092, 2.388, 9.856], [5.045, 1.036, 11.892], [8.014, 2.541, 6.652], [8.266, 6.064, 8.321], [7.756, 5.388, 13.905], [0.682, 6.831, 7.196], [0.907, 7.991, 6.118], [9.328, 9.979, 11.965], [6.199, 7.746, 12.609], [1.533, 2.036, 8.014], [8.124, 9.517, 10.974], [8.243, 2.182, 8.224], [1.578, 5.367, 10.055], [2.145, 10.183, 7.036], [6.48, 2.259, 6.245], [1.69, 9.377, 10.799], [10.131, 0.107, 7.466], [10.202, 5.732, 6.54], [6.962, 9.018, 11.975], [7.892, 6.78, 5.827], [8.597, 5.654, 6.771], [3.987, 2.076, 7.054], [8.492, 9.428, 5.589], [9.639, 6.074, 10.669], [0.699, 6.319, 11.062], [3.813, 6.536, 9.459], [8.48, 2.767, 10.755], [5.31, 1.259, 6.686], [0.48, 10.253, 5.03], [3.559, 1.82, 9.626], [3.064, 2.584, 8.252], [1.208, 10.216, 9.482], [5.058, 7.163, 11.632], [2.675, 5.5, 8.887], [4.339, 7.786, 10.331], [2.14, 5.577, 13.674], [2.258, 10.134, 18.365], [3.972, 2.346, 20.057], [2.242, 8.994, 22.078], [3.977, 7.266, 19.336], [5.258, 9.191, 15.566], [4.459, 4.233, 16.429], [9.24, 8.994, 22.076], [2.385, 6.258, 19.759], [0.47, 3.428, 18.455], [3.992, 8.668, 23.89], [7.316, 2.328, 16.17], [10.237, 3.373, 16.308], [0.355, 10.252, 20.145], [2.238, 1.022, 21.876], [9.08, 1.578, 16.501], [0.434, 4.988, 20.209], [5.16, 2.164, 17.944], [5.741, 3.743, 22.076], [1.472, 1.103, 14.547], [9.242, 3.746, 22.08], [5.788, 6.476, 19.757], [0.325, 1.32, 17.633], [3.991, 0.975, 23.831], [0.49, 6.228, 23.841], [3.993, 10.107, 22.36], [8.983, 2.714, 18.635], [7.491, 6.226, 23.836], [2.242, 3.746, 22.075], [0.887, 7.5, 19.38], [7.429, 0.395, 20.172], [3.992, -0.179, 20.273], [5.515, 0.848, 19.582], [0.494, 3.416, 23.89], [6.701, 8.256, 19.758], [5.741, 7.522, 23.466], [0.49, 10.109, 22.361], [5.397, 2.536, 15.831], [7.49, 3.416, 23.892], [9.444, 0.531, 14.87], [0.49, 8.67, 23.89], [9.239, 1.022, 21.88], [8.823, -0.108, 17.998], [2.034, 0.696, 16.652], [5.507, 4.891, 18.407], [9.936, 5.29, 17.878], [9.287, 1.149, 19.75], [9.368, 6.2, 19.641], [9.24, 7.522, 23.467], [9.242, 6.274, 21.882], [3.992, 6.226, 23.838], [5.74, 2.271, 23.466], [5.739, 1.021, 21.88], [0.491, 0.976, 23.833], [2.29, 1.052, 19.798], [7.489, 8.668, 23.891], [3.981, 4.883, 20.282], [5.739, 6.269, 21.883], [4.61, 7.258, 16.288], [9.241, 2.271, 23.466], [2.24, 7.523, 23.47], [2.452, 2.321, 18.045], [7.614, 5.395, 20.207], [0.491, 4.861, 22.367], [5.742, 8.993, 22.074], [3.992, 4.86, 22.365], [7.492, 0.975, 23.837], [0.298, 9.138, 18.424], [7.492, 4.858, 22.364], [2.24, 6.274, 21.885], [2.241, 2.271, 23.462], [7.492, 10.109, 22.363], [3.991, 3.417, 23.89], [9.089, 7.966, 18.632], [3.155, 9.555, 15.683], [3.394, 1.864, 15.479], [7.45, 1.528, 12.831], [6.804, 6.782, 17.819], [1.648, 8.352, 15.207], [7.098, 8.73, 16.22], [0.814, 6.956, 16.276], [2.595, 1.87, 14.332], [5.808, 10.092, 17.96], [2.851, 2.499, 13.172], [1.402, 4.778, 14.888], [5.645, 0.483, 14.596], [3.614, 3.553, 12.677], [6.674, 5.208, 15.119], [5.45, 2.858, 13.847], [0.499, 8.918, 13.968], [5.637, 5.823, 16.601], [0.632, 2.286, 20.083], [10.411, 5.287, 15.948], [3.456, 4.805, 13.197], [2.594, 7.029, 14.203], [5.454, 8.26, 13.925], [10.462, 0.31, 13.235], [7.345, 8.885, 18.082], [3.979, 3.668, 18.642]]}, "run_times": ["melt and quench of 2 cells with the learned potential PET-MAD, 64 runs (170 atoms): 2,084 to 5,626 s each on 4 vCPUs (AMD EPYC, Intel Xeon).", "r²SCAN relaxation, 126 runs (170 atoms): 123 to 1,141 s each on 16 vCPUs (AMD EPYC, Intel Xeon).", "HSE06 single point, 4 runs (170 atoms): 560 to 1,243 s each on 16 vCPUs (Intel Xeon)."]}